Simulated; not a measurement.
{"formula": "Ni2Au3Zn4", "space_group": "C2/m", "property": "Bader charges", "method": {"name": "r²SCAN, with Bader's analysis of the density", "program": "our DFT code", "known_error": "In our tests on over 100 crystals, our DFT code's and VASP's mean charges of an element differed by 0.01 e in the median, and by about 0.3 e at most, in perchlorates, where our DFT code's match a calculation with all the electrons."}, "notes": ["Sites are numbered by element in the order of the structure's list, and are given only where an element's atoms differ by 0.05 e or more.", "A Bader charge is not an oxidation state: in a salt it's usually smaller, and in an alloy it also counts how the atoms share the space.", "Our own script averages the atoms' charges, and gives any maximum of the density on a bond between two like atoms of a non-metal or metalloid to those atoms.", "Electrons between the atoms, as in an electride, count as an atom's unless the density has a maximum there.", "The values leave out spin–orbit coupling."], "values": {"mean_charges_e": {"Ni": 0.02, "Au": -0.65, "Zn": 0.48}, "charges_of_unlike_sites_e": {"Au1": -0.79, "Au2": -0.58, "Zn1": 0.51, "Zn2": 0.45}, "mean_basin_volumes_Å3": {"Ni": 12.3, "Au": 19.0, "Zn": 11.4}}, "structure": {"cell": {"a": 8.315, "b": 3.845, "c": 8.22, "beta": 104.39}, "sites": [["Ni", "4i", 0.336, 0, 0.7913], ["Au", "2a", 0, 0, 0], ["Au", "4i", 0.329, 0, 0.4211], ["Zn", "4i", 0.0055, 0, 0.3273], ["Zn", "4i", 0.3329, 0, 0.1066]], "relaxed_in": "r²SCAN", "starting_structure": "a calculated one from the Alexandria database"}, "ground_state": {"method": "r²SCAN", "program": "our DFT code", "energy_above_hull_meV_per_atom": 43, "magnetic_order": "none"}, "run_times": {"this_property": ["Our DFT code, r²SCAN single point with Bader charges (9 atoms, 768 k-points): 23 s on 16 vCPUs (AMD EPYC)."]}}